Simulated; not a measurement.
{"formula": "Zr3N4", "space_group": "I-43d", "property": "point defect", "of": {"defect": "interstitial H"}, "method": {"name": "HSE06 supercell at one k-point, with the atoms held where r²SCAN left them after a search in PBEsol, and corrected for its size", "program": "VASP 6.6.1, with our DFT code for the band gap and the permittivities, and pydefect 0.10.1 for the correction", "known_error": "Hydrogen's levels were 0.09 eV from measured ones on average in eight semiconductors."}, "notes": ["Charges from +1 to −1 were calculated, in a supercell of 56 atoms whose images lie 9.6 Å apart. There, at one mean-value k-point, away from Γ, VASP relaxed ten defect structures with PBEsol, and then, with r²SCAN, the best at each charge that the defect held. A relaxation stops, often at its first step in the second functional, once it is predicted to gain under 4 meV more in the first or 8 meV in the second, and that gain is counted. One that runs out of steps may have up to 50 meV left. The size correction (after Kumagai and Oba) uses a static permittivity of 44.", "Only the nearest neighbours are listed, so longer bonds may be left out.", "A shallow level's depth isn't the hybrid's own, since the model takes its mass and permittivity from the study in r²SCAN.", "The remaining notes are on the crystal's structure and ground state.", "The measured crystal that matches it was made under high pressure, and may be only metastable at normal pressure.", "A real form can lie above another if it is made at high pressure or temperature. DFT can also misrank two forms, as r²SCAN puts rutile above anatase, and hcp Co above bcc."], "caution": "Some of these results are doubtful; see the notes after them.", "structure": {"cell": {"a": 6.776}, "sites": [["Zr", "12a", 0.375, 0, 0.25], ["N", "16c", 0.0647, 0.0647, 0.0647]], "relaxed_in": "r²SCAN", "starting_structure": "a measured one from the Crystallography Open Database"}, "values": {"host_band_gap_eV": 1.56, "stable_charges": [1, 0], "transition_levels": [{"charges": "+1/0", "above_valence_band_eV": 1.56, "below_conduction_band_eV": 0.0, "kind": "shallow donor"}]}, "ground_state": {"method": "r²SCAN", "program": "our DFT code", "energy_above_hull_meV_per_atom": 61, "magnetic_order": "none"}, "notes_on_the_results": {"notes": ["VASP then ran HSE06 on two of the defect's structures and on the perfect cell, with the atoms held. Those are the states that were stable in r²SCAN or might become so, and the hybrid hasn't tested any other charge. The valence-band top is the perfect cell's highest level, moved by r²SCAN's step from its k-point to the true top, and the gap of 1.6 eV is HSE06's by our DFT code.", "As the Fermi level rises through the gap, the defect's charge goes from +1 to 0. (+1/0) is shallow: no deeper state of its electron was found, and a hydrogen-like model with a calculated band mass of 0.43 free-electron masses binds it by under 0.01 eV. No negative state was found to be stable in the gap.", "Counting from the valence-band top, the study from r²SCAN's energies, in the same gap, has (+1/0) shallow, under 0.01 eV from the conduction-band bottom by a hydrogen-like model.", "At a charge of +1, it has 1 N at 1.12 Å.", "In HSE06 some of the charge is in a band at a charge of 0, so that state is left out.", "These further numbers aren't settled. A state at a charge of 0 isn't counted, since some of the charge is in a band. If it is counted, then by HSE06's own states, at +1 and 0, (+1/0) lies 0.49 eV inside the conduction band. The energy of so spread an electron depends on the cell. At its one k-point, the perfect crystal's lowest empty level lies 0.81 eV above the conduction-band bottom, and the electron gains up to 0.21 eV by exchange with itself.", "The remaining notes are on the crystal's structure and ground state.", "The crystal lies 61 meV per atom above another structure of this formula, one from the Materials Project in space group Pnma.", "At its size, the gap in r²SCAN is typically 20 to 40% too narrow, by our tests, and can be under half the real one."]}, "run_times": {"this_property": ["Our DFT code, r²SCAN single point (14 atoms, 4×4×4 k-mesh): 8 s on 4 vCPUs (AMD EPYC).", "Our DFT code, HSE06 single point with band energies (14 atoms, 5×5×5 k-mesh, bands at 1 k-point): 42 s on 16 vCPUs (AMD EPYC).", "Our DFT code, r²SCAN single point with band energies (14 atoms, 5×5×5 k-mesh, bands at 4 k-points): 7 s on 4 vCPUs (AMD EPYC).", "Our DFT code, r²SCAN DFPT Γ-point phonons, permittivity and Born charges with their ground state (14 atoms, 6×6×6 k-mesh, further k-points of its own for the field's response): 42 s on 16 vCPUs (AMD EPYC).", "pydefect, finite-size charge corrections, 11 runs: 2 to 4 s each on 4 vCPUs, summing to 26 s.", "Its runs, timed or not, include those on the perfect crystal, and the semilocal search for the defect's structures."]}}